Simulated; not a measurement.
{"formula": "Ca2Ge", "space_group": "Pnma", "property": "relaxed structure and ground state", "method": {"name": "r²SCAN+D3", "program": "dft", "in_general": "The crystal is relaxed with density functional theory in a plane-wave PAW code, using r²SCAN+D3, with spin. That is r²SCAN, a meta-GGA functional, with the D3(BJ) correction for dispersion forces. DFT starts from a learned potential's guess (PET-MAD or PET-OMat) where that lies near the starting structure, and from the starting structure too where the guess goes far. A few collinear magnetic orders are tried wherever a moment survives, and the relaxation keeps the starting symmetry unless such an order lowers it. All this is at 0 K, for perfectly ordered crystals, without zero-point energy, spin–orbit coupling or a Hubbard U. D3 adds an attraction between pairs of atoms, whose strength goes by their elements and their numbers of neighbours. It is used with Becke–Johnson damping and without its three-body term. D4 has one, but its pair terms differ too, since they depend on charges and have other fitted numbers. In the binding between layers, chains or molecules, that difference outweighed the triples in about half of 38 crystals that we compared. For some elements the pairs' strength can change abruptly with the number of neighbours, which put steps of up to 75 meV per atom in the energies of their measured crystals as we scaled the cells. Such steps turned up with Cr, Mn, Fe, Co, Ni, Ge, Mo, Tc, Ru, Pd, In, Sn, W, Re, Tl and Pb, though seldom with some of them.", "caveats": ["This is the usual orthorhombic Ca₂Ge. A hexagonal structure has also been reported, whose bonds are implausible."]}, "notes": ["The dispersion term of r²SCAN+D3 can change abruptly with an atom's number of neighbours. As we scaled measured crystals' cells, this put steps of up to 5 meV per atom in the energies of some with Ge. We didn't check this crystal or its elements' references for such a step. One could make its cell and energy wrong."], "structure": {"cell": {"a": 7.569, "b": 4.806, "c": 8.956}, "sites": [["Ca", "4c", 0.0189, 0.25, 0.1788], ["Ca", "4c", 0.1548, 0.25, 0.5757], ["Ge", "4c", 0.2532, 0.25, 0.8966]], "relaxed_in": "r²SCAN+D3", "starting_structure": "a calculated one from the Materials Project", "before_relaxation": {"space_group": "Pnma", "cell": {"a": 7.649, "b": 4.851, "c": 9.014}, "sites": [["Ca", "4c", 0.0182, 0.25, 0.1783], ["Ca", "4c", 0.1544, 0.25, 0.5762], ["Ge", "4c", 0.2535, 0.25, 0.8978]]}}, "values": {"volume_Å3_per_atom": 27.15, "density_g_per_cm3": 3.12, "formation_energy_eV_per_atom": -0.753, "band_gap_eV": 0.56, "least_direct_gap_eV": 0.56, "magnetic_order": "none"}, "notes_on_the_results": {"notes": ["Relaxed Ca₂Ge: space group Pnma, 12 atoms in the primitive cell, 27.15 Å³ per atom, 3.12 g/cm³", "Neighbours: Ca1 has 5 Ge (1 at 3.09, 2 at 3.24 and 2 at 3.54 Å) and 10 Ca at 3.51 to 4.01 Å. Ca2 has 4 Ge (3 at 2.97 and 1 at 3.05 Å) and 8 Ca at 3.51 to 3.70 Å. Ge has 9 Ca at 2.97 to 3.54 Å.", "Formation energy: −0.753 eV per atom, from fcc Ca (space group Fm-3m) and Ge (space group Fd-3m).", "Magnetism: no moments survive from a start with parallel spins.", "Band gap (r²SCAN+D3): 0.56 eV, direct, at Γ."]}, "run_times": {"this_calculation": ["r²SCAN+D3 single point, 2 runs (12 atoms): 16 s (120 k-points) and 18 s (45 k-points, spin-polarised) on 4 vCPUs (Intel Xeon).", "r²SCAN+D3 relaxation (12 atoms, 60 k-points, 5 steps): 5 s on 16 vCPUs (AMD EPYC).", "r²SCAN+D3 single point with band energies (12 atoms, 72 k-points, bands at 87 k-points): 38 s on 16 vCPUs (Intel Xeon).", "r²SCAN+D3 single point with band energies (12 atoms, 72 k-points, bands at 4 k-points): 14 s on 4 vCPUs (Intel Xeon).", "s-dftd3, D3 dispersion energies at several volumes (12 atoms): 1 s on 4 vCPUs (Intel Xeon).", "Together these used 15 vCPU-minutes."]}}